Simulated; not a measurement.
{"formula": "Mg4Pt2GaSi", "space_group": "P-6m2", "property": "Bader charges", "method": {"name": "r²SCAN, with Bader's analysis of the density", "program": "our DFT code", "known_error": "In our tests on over 100 crystals, our DFT code's and VASP's mean charges of an element differed by 0.01 e in the median, and by about 0.3 e at most, in perchlorates, where our DFT code's match a calculation with all the electrons."}, "notes": ["Sites are numbered by element in the order of the structure's list, and are given only where an element's atoms differ by 0.05 e or more.", "A Bader charge is not an oxidation state: in a salt it's usually smaller, and in an alloy it also counts how the atoms share the space.", "Our own script averages the atoms' charges, and gives any maximum of the density on a bond between two like atoms of a non-metal or metalloid to those atoms.", "Electrons between the atoms, as in an electride, count as an atom's unless the density has a maximum there.", "The values leave out spin–orbit coupling."], "structure": {"cell": {"a": 4.313, "c": 8.58}, "sites": [["Mg", "2g", 0, 0, 0.3313], ["Mg", "2h", "1/3", "2/3", 0.1626], ["Pt", "1a", 0, 0, 0], ["Pt", "1d", "1/3", "2/3", 0.5], ["Ga", "1e", "2/3", "1/3", 0], ["Si", "1f", "2/3", "1/3", 0.5]], "relaxed_in": "r²SCAN", "starting_structure": "a calculated one from the Open Quantum Materials Database"}, "values": {"mean_charges_e": {"Mg": 1.56, "Pt": -3.08, "Ga": 0.0, "Si": -0.08}, "charges_of_unlike_sites_e": {"Pt1": -3.23, "Pt2": -2.93}, "mean_basin_volumes_Å3": {"Mg": 6.3, "Pt": 36.9, "Ga": 18.6, "Si": 20.5}}, "ground_state": {"method": "r²SCAN", "program": "our DFT code", "energy_above_hull_meV_per_atom": 0, "magnetic_order": "none"}, "run_times": {"this_property": ["Our DFT code, r²SCAN single point with Bader charges (8 atoms, 864 k-points): 21 s on 4 vCPUs (AMD EPYC)."]}}